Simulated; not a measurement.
{"material": "ZrO2 with Al on 6.25% of the cation sites, compensating vacancies on 1.56% of the O sites and uncompensated vacancies on 1.56% of the O sites, stress-free", "series": ["ZrO2 with 2 Al on cation sites, 1 anion vacancy and n uncompensated anion vacancies, in a cell of 32 formula units, stress-free: the number n changes", "Fluorite oxides with 2 Al on cation sites, 1 anion vacancy and 1 uncompensated anion vacancy, in a cell of 32 formula units, stress-free: the host changes", "ZrO2 with 2 X on cation sites, 1 anion vacancy and 1 uncompensated anion vacancy, in a cell of 32 formula units, stress-free: the element X changes"], "method": "Plane-wave PAW DFT in our DFT code, with static nuclei, in a neutral periodic cell of 32 formula units, Zr30Al2O62. Structures were searched with the learned potential PET-MAD, which also proposed the steps, and relaxed on r²SCAN+rVV10's forces at the k-point (¼, ¼, ¼). Values in r²SCAN, PBEsol and LDA are each relaxed again in that functional, on its own lattice, and HSE06's are single points on the r²SCAN+rVV10 structures. Energies, gaps and charges are taken on four k-points that include Γ, after a search for lower electronic states, which also tries spin in the main method, and in the others if the gap is narrow. A gap is between the last filled and the first empty level there, a defect's included. The smooth cutoff is centred at 570 eV, or 510 eV in HSE06. The cell's edges are free and its angles held. The polar phase's long axis is a, its polar and spacer layers alternate along b, and its polar axis is c. Space groups are those of the pure oxides. The starting state was tested for a plateau by relaxing its atoms further, towards 0.001 eV/Å, and then its cell if they moved, and any fall of over 0.5 meV per formula unit was kept. The reversed states and any minimum on a route weren't tested so. The cations are in one fixed quasi-random arrangement. Coordinations are Hoppe's effective ones, with their weighted bond lengths. The dopants' and vacancies' sites aren't searched again in the reversed state, so it can differ in energy. Uniform reversal is a climbing elastic band on which the rows of anions along c are held in step, as is the ions' net shift along a and b. The atoms are otherwise free. A barrier is its top over the starting state. That top wasn't tested for a second unstable direction, so a lower way may lie beside it. The polarisation is half the charge that a reversal moves along c, by Berry phases. Those phases, and the images' and the reversed state's energies, are at (¼, ¼, ¼). The steepest slope is the field along c at which the band's own path would run downhill throughout. Nothing is relaxed in a field, so it only estimates the intrinsic coercive field. Real films switch by nuclei and moving walls, at lower fields.", "known_errors": ["The checks against measurements give mean differences, for r²SCAN+rVV10 unless another method is named. Our marks were set beforehand. A value's is in brackets, and changes between compositions or stresses have to be within 50% of their size, with 80% going the right way.", "The polarisation by the tetragonal route, against spontaneous ones inferred from Y-doped HfO2 films: 12% off on 3 values (mark 20%). This met our marks.", "That polarisation, against √3 times the remanent one of (111) HfO2 films with Ce, Y or Zr: 2.1 times as large on 5 values (mark 20%); the changes are 46% off; 2 of 2 go the right way. This missed our marks. A remanent value counts only the part of a film that is polar and switches.", "The steepest slope of a uniform reversal's energy against its polarisation, on the route where it's least, against the coercive fields along c of (111) HfO2 films with Ce, Y or Zr: 7.7 times as large on 5 values (mark 50%). This missed our marks. Films switch by nuclei and moving walls.", "Barriers have no measured values. Other dopants weren't checked, nor the effects of vacancies or strain.", "VASP's r²SCAN+rVV10 differs by 4% on 22 barriers (of 74 meV per formula unit on average).", "In undoped crystals, on 24 barriers (of 106 meV per formula unit on average), the differences from the RPA are 5% for r²SCAN+rVV10, 7% for r²SCAN, 5% for PBEsol, 9% for LDA and 12% for HSE06.", "The free path is searched twice, the second time harder, and the lower sound one is kept. ", "Our DFT code warns that the Berry phases' mesh is coarse, but 2×2×4 k-points changed 15 polarisations by 0.3% at most.", "Another quasi-random arrangement of the dopants changed 48 uniform barriers by 11% on average, and 37 meV per formula unit at most."], "doubts": ["Some of these results are doubtful; see the notes after them."], "starting_state": {"r²SCAN+rVV10": {"a_b_c_A": [5.246, 5.037, 5.057], "volume_per_cation_site_A3": 33.41, "by_element": {"Al": {"coordination": 5.0, "bond_A": 1.897, "bader_charge_e": 2.59}, "Zr": {"coordination": 6.5, "bond_A": 2.139, "bader_charge_e": 2.65}, "O": {"coordination": 3.3, "bond_A": 2.119, "bader_charge_e": -1.36}}, "mean_anion_shifts_from_fluorite_A": {"tetragonal_along_a": 0.355, "polar_along_c": 0.249, "antipolar_along_c": 0.247}}, "gap_eV": {"r²SCAN+rVV10": 1.51, "HSE06": 2.1}}, "uniform_reversal": {"by the tetragonal structure": {"motion": "The threefold oxygens go back through their fluorite sites, and the same layers end polar.", "barrier_meV_per_formula_unit": null, "polarisation_uC_per_cm2": {"r²SCAN+rVV10": 48.5, "r²SCAN": 46.3, "PBEsol": 44.1}, "steepest_slope_as_a_field_there_and_back_MV_per_cm": {"r²SCAN+rVV10": [10.4, 4.1], "r²SCAN": [9.4, 3.1], "PBEsol": [8.5, 3.9]}, "reversed_state's_energy_meV_per_formula_unit": {"r²SCAN+rVV10": 61.0, "r²SCAN": 59.6, "PBEsol": 50.3}, "r²SCAN+rVV10": {"tetragonal_minimum": "yes", "anions'_mean_travel_against_the_cations_A": 0.49, "effective_charge_of_an_anion_over_that_travel_e": -2.13, "images": {"charge_switched_uC_per_cm2": [0.0, 4.7, 10.9, 16.9, 22.0, 30.9, 39.8, 48.8, 58.1, 68.2, 79.3, 93.0, 97.0], "energy_meV_per_formula_unit": [0.0, 2.5, 10.2, 17.0, 18.8, 13.8, 8.6, 15.0, 33.0, 52.2, 59.7, 55.6, 61.0], "largest_force_left_eV_per_A": 0.07}}, "top": {"r²SCAN+rVV10": {"a_b_c_A": [5.262, 5.046, 5.059], "volume_per_cation_site_A3": 33.58, "by_element": {"Al": {"coordination": 5.1, "bond_A": 1.938, "bader_charge_e": 2.59}, "Zr": {"coordination": 6.4, "bond_A": 2.135, "bader_charge_e": 2.65}, "O": {"coordination": 3.3, "bond_A": 2.12, "bader_charge_e": -1.36}}, "mean_anion_shifts_from_fluorite_A": {"tetragonal_along_a": 0.362, "polar_along_c": -0.239, "antipolar_along_c": -0.248}}, "gap_eV": {"r²SCAN+rVV10": 1.25, "HSE06": 1.71}}}, "with the layers changing roles": {"motion": "The spacer layers turn polar as the polar ones turn into spacers. Halfway is the Pbcn structure, or the tetragonal one where the antipolar shift vanishes.", "barrier_meV_per_formula_unit": {"r²SCAN+rVV10": 48.4, "PBEsol": 47.6, "LDA": 50.7, "HSE06": 44.6}, "polarisation_uC_per_cm2": {"r²SCAN+rVV10": 42.6, "PBEsol": 45.0, "LDA": 47.2}, "steepest_slope_as_a_field_there_and_back_MV_per_cm": {"r²SCAN+rVV10": [6.5, 1.7], "PBEsol": [6.6, 2.4], "LDA": [9.4, 4.0]}, "reversed_state's_energy_meV_per_formula_unit": {"r²SCAN+rVV10": 45.9, "PBEsol": 42.7, "LDA": 46.8}, "antipolar_shift_near_halfway_A": {"r²SCAN+rVV10": 0.08, "PBEsol": 0.02, "LDA": 0.02}, "r²SCAN+rVV10": {"anions'_mean_travel_against_the_cations_A": 0.459, "effective_charge_of_an_anion_over_that_travel_e": -2.0, "images": {"charge_switched_uC_per_cm2": [0.0, 1.6, 1.9, 2.9, 4.5, 6.5, 10.3, 19.9, 34.7, 56.7, 73.2, 76.0, 85.1], "energy_meV_per_formula_unit": [0.0, 0.3, 0.3, 0.9, 2.0, 4.0, 8.8, 19.4, 17.8, 34.3, 48.3, 48.3, 45.9], "largest_force_left_eV_per_A": 0.07}}, "top": {"r²SCAN+rVV10": {"a_b_c_A": [5.256, 5.056, 5.067], "volume_per_cation_site_A3": 33.66, "by_element": {"Al": {"coordination": 4.8, "bond_A": 1.889, "bader_charge_e": 2.59}, "Zr": {"coordination": 6.2, "bond_A": 2.13, "bader_charge_e": 2.65}, "O": {"coordination": 3.1, "bond_A": 2.11, "bader_charge_e": -1.36}}, "mean_anion_shifts_from_fluorite_A": {"tetragonal_along_a": 0.339, "polar_along_c": -0.143, "antipolar_along_c": 0.163}}, "gap_eV": {"r²SCAN+rVV10": 1.31, "HSE06": 1.82}}}, "across the cation planes": {"motion": "The threefold oxygens go on through a plane of cations, by the Pbcm structure. That moves charge the opposite way to the other two routes.", "barrier_meV_per_formula_unit": {"r²SCAN+rVV10": 128.1, "r²SCAN": 139.6, "PBEsol": 127.3, "LDA": 123.4, "HSE06": 156.3}, "polarisation_uC_per_cm2": {"r²SCAN+rVV10": 71.9, "r²SCAN": 73.6, "PBEsol": 70.3, "LDA": 70.3}, "steepest_slope_as_a_field_there_and_back_MV_per_cm": {"r²SCAN+rVV10": [15.0, 12.0], "r²SCAN": [15.2, 13.1], "PBEsol": [15.4, 12.8], "LDA": [15.9, 13.3]}, "reversed_state's_energy_meV_per_formula_unit": {"r²SCAN+rVV10": 36.0, "r²SCAN": 32.9, "PBEsol": 32.2, "LDA": 35.1}, "r²SCAN+rVV10": {"anions'_mean_travel_against_the_cations_A": 0.766, "effective_charge_of_an_anion_over_that_travel_e": -2.02, "images": {"charge_switched_uC_per_cm2": [0.0, 4.9, 10.5, 17.3, 24.9, 33.6, 43.2, 53.6, 64.5, 75.6, 85.9, 95.7, 105.0, 113.4, 121.1, 128.2, 134.6, 139.7, 143.7], "energy_meV_per_formula_unit": [0.0, 2.9, 12.9, 31.2, 55.1, 80.0, 101.1, 116.1, 125.1, 128.0, 125.3, 118.8, 109.4, 95.8, 77.0, 59.8, 45.0, 37.9, 36.0], "largest_force_left_eV_per_A": 0.08}}, "top": {"r²SCAN+rVV10": {"a_b_c_A": [5.267, 4.973, 4.988], "volume_per_cation_site_A3": 32.66, "by_element": {"Al": {"coordination": 4.8, "bond_A": 1.889, "bader_charge_e": 2.58}, "Zr": {"coordination": 6.2, "bond_A": 2.132, "bader_charge_e": 2.63}, "O": {"coordination": 3.1, "bond_A": 2.1, "bader_charge_e": -1.36}}, "mean_anion_shifts_from_fluorite_A": {"tetragonal_along_a": 0.381, "polar_along_c": 0.643, "antipolar_along_c": 0.647}}, "gap_eV": {"r²SCAN+rVV10": 1.33, "HSE06": 1.92}}}}, "easiest_uniform_route": {"r²SCAN+rVV10": "with the layers changing roles", "PBEsol": "with the layers changing roles", "HSE06": "with the layers changing roles"}, "lowest_free_path_found": {"no_result": "PET-MAD would relax an uncompensated vacancy as a charged one, so it searched for a free path with those filled. "}, "changes": {"from": "ZrO2 with Al on 6.25% of the cation sites and compensating vacancies on 1.56% of the O sites, stress-free", "the barrier to uniform reversal with the layers changing roles, in meV per formula unit": {"r²SCAN+rVV10": 22.0, "PBEsol": 19.9, "HSE06": 19.6, "methods_agree_on_the_sign": "yes among these, but there is no value in r²SCAN and LDA", "note": "The other case's record lists a doubt on this."}, "the barrier to uniform reversal across the cation planes, in meV per formula unit": {"r²SCAN+rVV10": 1.5, "r²SCAN": -0.1, "PBEsol": 0.8, "LDA": 1.3, "HSE06": -1.7, "methods_agree_on_the_sign": "too close to tell"}, "the polarisation that reverses across the cation planes, in μC/cm²": {"r²SCAN+rVV10": -1.9, "r²SCAN": -1.6, "PBEsol": -1.9, "LDA": -2.0, "methods_agree_on_the_sign": "yes"}}, "r²SCAN+rVV10_structure_at_the_top_with_the_layers_changing_roles": {"cell_A": [[10.512, 0.0, 0.0], [0.0, 10.113, 0.0], [0.0, 0.0, 10.134]], "fractional_positions": {"Al": "0.0056 0.0037 0.0158; 0.2178 0.5081 0.2699", "Zr": "0.0147 0.9897 0.5336; 0.9939 0.2397 0.2600; 0.9929 0.2488 0.7817; 0.0092 0.4995 0.0269; 0.0174 0.4909 0.5196; 0.9920 0.7600 0.2676; 0.9792 0.7548 0.7750; 0.2359 0.0032 0.2718; 0.2588 0.0171 0.7555; 0.2603 0.2732 0.0435; 0.2653 0.2660 0.5211; 0.2395 0.4937 0.7774; 0.2603 0.7524 0.0268; 0.2668 0.7401 0.5089; 0.5022 0.9962 0.0299; 0.5099 0.9862 0.5278; 0.4965 0.2535 0.2806; 0.4865 0.2595 0.7873; 0.5037 0.5026 0.0336; 0.5210 0.4900 0.5303; 0.4890 0.7445 0.2707; 0.4851 0.7551 0.7782; 0.7373 0.9922 0.2804; 0.7368 0.9951 0.7779; 0.7566 0.2495 0.0274; 0.7690 0.2519 0.5280; 0.7453 0.4948 0.2751; 0.7404 0.4878 0.7797; 0.7566 0.7588 0.0297; 0.7641 0.7524 0.5261", "O": "0.1580 0.1310 0.1365; 0.0773 0.1015 0.3725; 0.1690 0.1087 0.6087; 0.0814 0.0803 0.8714; 0.1041 0.3793 0.1553; 0.1659 0.3817 0.3970; 0.1109 0.3593 0.6509; 0.1386 0.3657 0.9026; 0.1672 0.6140 0.1299; 0.0821 0.6085 0.3657; 0.1759 0.5999 0.6176; 0.0891 0.6256 0.8801; 0.0953 0.8794 0.1131; 0.1454 0.8616 0.3920; 0.1121 0.8692 0.6745; 0.4114 0.1514 0.1225; 0.3322 0.1367 0.3749; 0.4123 0.1291 0.6396; 0.3254 0.1578 0.8781; 0.3490 0.4121 0.1678; 0.4161 0.3625 0.4213; 0.3621 0.3849 0.6605; 0.3887 0.3911 0.9108; 0.3284 0.6283 0.3517; 0.4250 0.6424 0.6156; 0.3340 0.6423 0.8751; 0.3519 0.8845 0.1503; 0.3977 0.8727 0.3975; 0.3585 0.8782 0.6422; 0.3750 0.8901 0.8971; 0.6600 0.1063 0.1245; 0.5780 0.0992 0.3724; 0.6724 0.0957 0.6148; 0.5764 0.1016 0.8717; 0.6029 0.3680 0.1515; 0.6578 0.3617 0.4002; 0.6128 0.3535 0.6544; 0.6386 0.3615 0.9047; 0.6544 0.6134 0.1251; 0.5811 0.5967 0.3677; 0.6806 0.5944 0.6155; 0.5769 0.5997 0.8650; 0.5987 0.8666 0.1496; 0.6450 0.8582 0.4017; 0.6085 0.8562 0.6521; 0.6361 0.8629 0.9016; 0.9163 0.1276 0.1063; 0.8306 0.1438 0.3647; 0.9233 0.1405 0.6222; 0.8245 0.1527 0.8611; 0.8546 0.3760 0.1479; 0.9073 0.3781 0.3956; 0.8636 0.3842 0.6507; 0.8935 0.3885 0.8994; 0.9086 0.6365 0.1234; 0.8340 0.6438 0.3692; 0.9273 0.6462 0.6170; 0.8272 0.6471 0.8694; 0.8448 0.8718 0.1636; 0.8978 0.8836 0.4049; 0.8571 0.8841 0.6549; 0.9006 0.8925 0.9136"}}, "notes_on_the_results": {"doubts": ["In LDA, the reversed state of the route by the tetragonal structure relaxed to a structure nearer to the tetragonal phase. It ended 0.14 Å rms from the pure tetragonal phase, with 0 atoms over 0.7 Å from its sites, and 10% of the way to the polar phase.", "The structure found as the top of the route by the tetragonal structure lies no higher than an end of its path in r²SCAN+rVV10 (55.5 meV per formula unit), so no barrier is given.", "The search for electronic states lowered the top of the route by the tetragonal structure by 0.27 eV a cell in r²SCAN+rVV10 and 0.31 eV a cell in HSE06. The lower energy is used, but the atoms weren't relaxed again in that state.", "In r²SCAN, the reversed state of the route with the layers changing roles relaxed to a structure nearer to the tetragonal phase. It ended 0.17 Å rms from the pure tetragonal phase, with 0 atoms over 0.7 Å from its sites, and 10% of the way to the antipolar phase."]}, "run_times": ["tighter r²SCAN+rVV10 relaxations of the phases in our DFT code, 4 runs (94 atoms): 65 to 259 s each on 8 vCPUs (AMD EPYC, Intel Xeon).", "one route's r²SCAN+rVV10 relaxations and elastic bands in our DFT code, with starts and steps from PET-MAD, 3 runs (94 atoms): 1,522 to 8,679 s each on 8 vCPUs (AMD EPYC, Intel Xeon).", "a search for paths with PET-MAD, and its r²SCAN+rVV10 saddles in our DFT code, 2 runs (94 atoms): 2,648 to 3,759 s each on 8 vCPUs (AMD EPYC, Intel Xeon).", "r²SCAN+rVV10 single points in our DFT code, with a search for lower electronic states and Bader charges (94 atoms): 2,482 s on 8 vCPUs (AMD EPYC).", "the phases, bands and saddle relaxed again in r²SCAN, in our DFT code, with steps from PET-MAD (94 atoms): 2,194 s on 8 vCPUs (AMD EPYC).", "tighter r²SCAN relaxations of the phases in our DFT code (94 atoms): 420 s on 8 vCPUs (Intel Xeon).", "r²SCAN single points in our DFT code, with a search for lower electronic states (94 atoms): 391 s on 8 vCPUs (AMD EPYC).", "the phases, bands and saddle relaxed again in PBEsol, in our DFT code, with steps from PET-MAD (94 atoms): 2,051 s on 8 vCPUs (AMD EPYC).", "tighter PBEsol relaxations of the phases in our DFT code (94 atoms): 657 s on 8 vCPUs (Intel Xeon).", "PBEsol single points in our DFT code, with a search for lower electronic states (94 atoms): 107 s on 8 vCPUs (AMD EPYC).", "the phases, bands and saddle relaxed again in LDA, in our DFT code, with steps from PET-MAD (94 atoms): 2,603 s on 8 vCPUs (Intel Xeon).", "tighter LDA relaxations of the phases in our DFT code (94 atoms): 131 s on 8 vCPUs (AMD EPYC).", "LDA single points in our DFT code, with a search for lower electronic states (94 atoms): 90 s on 8 vCPUs (AMD EPYC).", "HSE06 single points in our DFT code, with a search for lower electronic states (94 atoms): 10,216 s on 16 vCPUs (AMD EPYC).", "r²SCAN+rVV10 single points in our DFT code, with a search for lower electronic states and Berry phases (94 atoms): 3,469 s on 8 vCPUs (Intel Xeon).", "r²SCAN single points in our DFT code, with a search for lower electronic states and Berry phases (94 atoms): 1,597 s on 8 vCPUs (AMD EPYC).", "PBEsol single points in our DFT code, with a search for lower electronic states and Berry phases (94 atoms): 443 s on 8 vCPUs (AMD EPYC).", "LDA single points in our DFT code, with a search for lower electronic states and Berry phases (94 atoms): 526 s on 8 vCPUs (Intel Xeon).", "HSE06 single points in our DFT code, with a search for lower electronic states (94 atoms): 33 s on one H100."]}